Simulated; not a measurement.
{"formula": "TaCo3", "space_group": "R-3m", "property": "relaxed structure and formation energy", "method": {"name": "r²SCAN", "program": "dft", "known_error": "On magnetic metals in our tests, it missed measured formation enthalpies by 0.08 eV per atom and volumes by 2% on average."}, "notes": ["A learned potential took the relaxation's first steps, and DFT finished it. No distortion of lower symmetry was looked for, except any that an order of spins or orbitals brings, so the crystal may be unstable against one.", "The values with spin–orbit coupling rest on a further run, with no atom moved and the spins started along c. All the others leave it out.", "The hull is built from a list of measured and predicted phases of these elements, in the same method. Most of those were relaxed by a learned potential and then loosely by DFT, which in a few left the potential's cell as it was.", "In our tests the cohesive energies of 22 transition metals missed by 0.4 eV per atom on average, and a compound carries its elements' errors in proportion.", "The states at the Fermi level are averaged over about 0.1 eV.", "A label such as Ta1 counts that element's sites, in the structure's order.", "The formation energy is relative to bcc Ta and ferromagnetic fcc Co (lower in r²SCAN than its usual form).", "r²SCAN puts the magnetic metals Cr, Fe and Co too low in energy beside many of their compounds, so one that has been made can seem unstable, most of all where that element is among its competing phases. In our tests, the formation energies of CoSb, Co₂P, Zr₂Co, HfCo₂, FeGe, FeSi and Cr₃Si lay about 0.1 to 0.2 eV per atom above measured ones, but those of Pt's alloys with Cr or Fe (CrPt₃, FePt, FePt₃ and Fe₃Pt) lay about as far below.", "r²SCAN can give a metal moments that are too large, or that the real one lacks, and can choose the wrong order."], "values": {"formation_energy_eV_per_atom": -0.082, "energy_above_hull_meV_per_atom": 21, "cohesive_energy_eV_per_atom": 5.62, "band_gap_eV": 0.0, "states_at_fermi_level_per_eV_per_atom": 0.75, "unenhanced_sommerfeld_coefficient_mJ_per_K2_per_mol_of_atoms": 1.77, "density_g_per_cm3": 12.54, "volume_Å3_per_atom": 11.84, "magnetic_order": "ferromagnetic", "kind_of_order_is_decided_in_this_method": true, "net_moment_μB_per_formula_unit": 1.88, "formation_energy_with_spin_orbit_eV_per_atom": -0.088, "band_gap_with_spin_orbit_eV": 0.0, "states_at_fermi_level_with_spin_orbit_per_eV_per_atom": 0.75, "dimensions_of_bonding": 3, "is_polar": false, "nearest_neighbours_Å": {"Co–Co": 2.43, "Ta–Co": 2.55}, "neighbours": {"Ta1": "12 Co (6 at 2.56 and 6 at 2.58 Å) [cuboctahedron]", "Ta2": "12 Co (3 at 2.55, 6 at 2.57 and 3 at 2.62 Å) [anticuboctahedron]", "Co1": "8 Co (4 at 2.52 and 4 at 2.56 Å) and 4 Ta (2 at 2.56 and 2 at 2.62 Å) [cuboctahedron]", "Co2": "8 Co at 2.43 to 2.70 Å and 4 Ta (1 at 2.55, 2 at 2.57 and 1 at 2.58 Å) [anticuboctahedron]"}, "shortest_distances_of_other_pairs_Å": {"Ta–Ta": 3.53}, "lowest_mixture_of_other_formulas": [{"formula": "TaCo", "space_group": "Pm-3m", "share_of_atoms": 0.5, "formation_energy_eV_per_atom": -0.207, "structure_is_from": "the Materials Project"}, {"formula": "Co", "share_of_atoms": 0.5}], "energy_above_that_mixture_meV_per_atom": 21}, "measured": ["Measured at an unlisted temperature: a = 5.186 Å and c = 18.870 Å (Philips Research Reports 22, 161, 1967; COD 1538487). The relaxed volume is 3.0% smaller. In the measured cell, the relaxed fractional coordinates put every atom within 0.08 Å of its measured place.", "Measured on Co3Ta (α, Cu3Au type, Pm-3m): density 12.25 g/cm³ (X-ray density, metastable phase, X-ray diffraction).", "Measured: volume 12.21 Å³/atom (diffraction)."], "structure": {"cell": {"a": 5.13, "c": 18.709}, "sites": [["Ta", "3a", 0, 0, 0], ["Ta", "6c", 0, 0, 0.218], ["Co", "9e", 0.5, 0, 0], ["Co", "18h", 0.1753, 0.8247, 0.1102]], "relaxed_in": "r²SCAN", "before_relaxation": {"source": "a measured one from the Crystallography Open Database", "space_group": "R-3m", "cell": {"a": 5.186, "c": 18.87}, "sites": [["Ta", "3a", 0, 0, 0], ["Ta", "6c", 0, 0, 0.222], ["Co", "9e", 0.5, 0, 0], ["Co", "18h", 0.1667, 0.8333, 0.1113]]}}, "notes_on_the_results": {"notes": ["Another structure of this formula, one built by analogy in space group P6_3/mmc, lies 1 meV per atom below the crystal, which counts as a tie, and has nearly the same volume.", "The relaxed crystal is itself among the listed phases, one from the Materials Project, and the Materials Project or the COD lists a sample in its space group."]}, "run_times": {"relaxation_and_ground_state": ["r²SCAN single point, 4 runs (12 atoms): from 15 s (320 k-points, light settings) to 63 s (400 k-points, spin-polarised, light settings) on 4 vCPUs (Intel Xeon), summing to 2.8 min.", "r²SCAN single point, 14 runs (spin-polarised): from 37 s to 65 min (both of those: 24 atoms, 200 k-points, light settings) on 16 vCPUs, summing to 1.9 h.", "r²SCAN relaxation, 3 runs (spin-polarised): from 65 s (12 atoms, 320 k-points, 6 steps) to 14 min (48 atoms, 100 k-points, 7 steps) on 16 vCPUs (AMD EPYC), summing to 18 min.", "r²SCAN single point with band energies (12 atoms, 784 k-points, bands at 165 k-points, spin-polarised): 54 s on 16 vCPUs (AMD EPYC).", "r²SCAN single point with density of states (12 atoms, 196 k-points, 1,568-point k-mesh for the density of states, spin-polarised): 30 s on 16 vCPUs (Intel Xeon).", "r²SCAN+SOC single point with density of states (12 atoms, 196 k-points, 1,568-point k-mesh for the density of states): 4.6 min on 16 vCPUs (AMD EPYC).", "Together these used 37 vCPU-hours."]}}